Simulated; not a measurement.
{"formula": "TlBiGeS3", "space_group": "P2_1/m", "property": "spin–orbit splittings at the band edges", "method": {"name": "r²SCAN with spin–orbit coupling", "program": "dft", "known_error": "In our tests on 11 semiconductors with no atom heavier than tellurium, r²SCAN's split-off energies were typically 5% under the measured ones (in Carrier and Wei, arXiv:cond-mat/0403409), while its gaps are usually too narrow, and its spin splittings have had only one test against measurement (Sakano et al., arXiv:1205.3005)."}, "notes": ["The bands, and so the gap, were made self-consistent with spin–orbit coupling, with no atom moved.", "The crystal has an inversion, which with time reversal keeps every level twofold, so no band's spins are split.", "Coordinates of k are in the reciprocal axes of the conventional cell.", "The remaining notes are on the crystal's structure and ground state.", "The ground state's two gaps alone don't show whether spin–orbit coupling has inverted the bands.", "Without spin–orbit coupling, the gap in r²SCAN+rVV10 of a compound of Pb, Bi or Po can be far wider than the real one, as it is in PbTe and Bi₂Te₃.", "With spin–orbit coupling a gap in r²SCAN+rVV10 is usually too narrow, unless the bands are inverted, so it needn't be nearer the real one than the gap without."], "caution": "Some of these results are doubtful; see the notes after them.", "structure": {"cell": {"a": 9.006, "b": 3.847, "c": 9.229, "beta": 102.73}, "sites": [["Tl", "2e", 0.1807, 0.25, 0.1624], ["Bi", "2e", 0.1739, 0.25, 0.629], ["Ge", "2e", 0.5297, 0.25, 0.1186], ["S", "2e", 0.4947, 0.25, 0.7163], ["S", "2e", 0.7974, 0.25, 0.1448], ["S", "2e", 0.8618, 0.25, 0.5971]], "relaxed_in": "r²SCAN+rVV10", "starting_structure": "a calculated one from the Alexandria database"}, "values": {"r²SCAN_gap_without_the_coupling_eV": 0.83, "r²SCAN_gap_with_the_coupling_eV": 0.56, "valence_top_at": "near k = (0, 0.11, 0)", "conduction_bottom_at": "near k = (0.5, 0.48, 0)", "valence_spin_splitting_meV": 0, "valence_spin_splitting_coefficient_α_eV_Å": 0, "conduction_spin_splitting_meV": 0, "conduction_spin_splitting_coefficient_α_eV_Å": 0}, "ground_state": {"method": "r²SCAN+rVV10", "program": "dft", "energy_above_hull_meV_per_atom": 75, "magnetic_order": "none"}, "notes_on_the_results": {"notes": ["In so narrow a gap the coupling may have inverted the bands, which this calculation doesn't check.", "Without the coupling, neither edge is a threefold level that lies clear of the other bands, so no split-off energy is given.", "The remaining notes are on the crystal's structure and ground state.", "The crystal's relaxation moved far from the starting structure.", "The crystal's strongest bonds, judged by their lengths, formed layers before its relaxation, and now form a three-dimensional network."]}, "run_times": {"this_property": ["r²SCAN single point, 2 runs (12 atoms): 8 s (30 k-points) and 34 s (120 k-points) on 4 vCPUs (Intel Xeon).", "r²SCAN single point with band energies, 2 runs (12 atoms, 30 k-points): 6 s (bands at 94 k-points) and 11 s (bands at 58 k-points) on 16 vCPUs.", "r²SCAN single point with band energies, 2 runs (12 atoms, 30 k-points): 26 s (bands at 26 k-points) and 32 s (bands at 34 k-points) on 4 vCPUs (Intel Xeon).", "r²SCAN+SOC single point with band energies (12 atoms, 30 k-points, with a search for the band edges over many further k-points): 8 s on 16 vCPUs (AMD EPYC).", "Together these used 13 vCPU-minutes."]}}